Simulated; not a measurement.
{"step": "SiClI* → SiCl* + I*", "face": "hexagonal MoSi₂(10-11)", "about": "Part of a network of reactions for the thermal atomic layer deposition of MoSi2 on itself. The slab was cut from the crystal at rev-vdW-DF2's lattice (a = 4.612, c = 6.600 Å), and is 6.8 Å thick, with its lowest 45% of atoms held and Si outermost. In rev-vdW-DF2 it had the lowest surface energy, by only 0.7%, of 24 endings of 6 low-index faces that aren't polar, each in its smallest cell, at chemical potentials midway between those of the film's equilibria with its two neighbouring solids. In rev-vdW-DF2's tests of this slab with Cl, CO and an adatom, a finer k-mesh than the energies' moved an energy of adsorption by up to 0.02 eV (1.5%), a wider cell (where the site was the same) by 0.02 eV (1.3%), and more held layers by 0.03 eV (2.0%), where the percentages are of those energies' mean size. The solid MoSi2 of a cycle's reactions is the usual form, against which this one's static energy is +0.028 eV an atom in rev-vdW-DF2. The film is taken to be this form of the crystal, though it may grow in another, or be amorphous.", "method": "Plane-wave PAW DFT in our DFT code. rev-vdW-DF2 made the structures and vibrations, from starts that learned potentials proposed, and r²SCAN+rVV10, optB88-vdW and RPBE are single points on those structures. optB88-vdW is close kin to rev-vdW-DF2, so their agreement shows little, and RPBE has no dispersion, so it binds large fragments too weakly. A star marks what is adsorbed. Each fragment is alone in its cell on a clean face, where a film that grows is crowded and rough. Energies are electronic, with no zero-point energy unless they say so. The slab is Mo18Si42, with its lowest 27 atoms held, in a cell of 1.07 nm² by 22.5 Å, with a dipole correction. Its k-mesh is 2×2 shifted for structures and 3×3 for energies, which are extrapolated from a Gaussian smearing of 0.2 eV. Each energy had a search for lower electronic states. rev-vdW-DF2's also tested for a magnet, and the other methods have spin only where it found one. Wavenumbers are with the slab held still, so by the reduced mass the stretch of a bond to one of its atoms is too low, by up to about half where that atom is much the lighter. Reactants and products are each at their lowest found, and apart, from runs that aren't among those timed here. Atoms count as bonded within 1.22 times the sum of their covalent radii plus 0.1 Å, and hollows of different stacking aren't told apart.", "search": "The learned potential PET-MAD began 18 scans and 40 guesses with the bonds half made, and refined the lowest, which it also tried at 24 other places. Another learned potential climbed from 32 copies of the lowest tops. DFT tried 4 of the lowest paths, and a lower one may exist. Moves between sites and conformers are taken to be faster than the step. One calculator jumped between all these structures, which is the likely cause of any warning on its trajectory's energy.", "known_errors": ["Against 15 barriers of small molecules on Ru, Rh, Ir and NiAl, derived from measurements (three are those of functionals that match molecular beams, one of them RPBE), the mean absolute error was 0.41 eV (46% of the mean size) in rev-vdW-DF2, 0.50 (55%) in r²SCAN+rVV10, 0.35 (39%) in optB88-vdW and 0.16 (18%) in RPBE. On average rev-vdW-DF2 put the 7 from the gas 0.56 eV (77%) too low, the 5 splittings on the surface 0.29 eV (31%) too low and the 3 recombinations 0.28 eV (22%) too high. In rev-vdW-DF2, 29 differences between them of over 0.2 eV (0.87 on average) were 58% off, and 86% had the right sign. So rev-vdW-DF2 missed our pass mark (0.2 eV and 25%, with differences under 50% off and 85% right in sign). RPBE met it. Trends between faces are barely tested. No measured case had a halogen, a precursor or a large ligand, or was on Mo or a silicide.", "A random 162 steps were searched again on PET-MAD alone, about three times as hard and from another seed. In rev-vdW-DF2 its top was over 0.1 eV lower (about 14% of a typical barrier) in 24, and that much higher in 11. Only 10 of the lower ones were converged saddles that lead to the products, and those were at most 0.5 eV lower.", "As a test of the program alone, VASP made r²SCAN+rVV10 single points on the same structures for 1099 steps of smaller fragments without spin. Its barriers differed from our DFT code's by a mean 0.004 eV (0.6% of their mean size), and by at most 0.03."], "outcome": "The top is a saddle that was converged on DFT's forces, with a negative curvature along its mode. DFT relaxations from its two sides gave the structures before and after it. Those could stop at 0.05 eV/Å, so either may be a shelf and no true minimum.", "top_above_the_reactants_eV": {"rev-vdW-DF2": 0.34, "r²SCAN+rVV10": 0.29, "optB88-vdW": 0.38, "RPBE": 0.24, "range": "0.14 eV, 45% of their mean size (0.09 eV without RPBE)"}, "reaction_energy_eV": {"rev-vdW-DF2": -0.56, "r²SCAN+rVV10": -0.67, "optB88-vdW": -0.46, "RPBE": -0.55, "range": "0.21 eV, 38% of their mean size (0.21 eV without RPBE)", "signs": "agree"}, "rates": {"about": "By transition-state theory, at kT/h over the highest in free energy of the top and the two sides, with no tunnelling, diffusion or count of equivalent paths. Where two fragments meet, a constant is per site, and is to be multiplied by both coverages. The adsorbate's atoms vibrate harmonically on a rigid slab, with imaginary modes and those under 50 cm⁻¹ raised to that, which understates the entropy of what is loosely bound.", "°C": [200, 300, 400], "forward": {"rev-vdW-DF2_zero_point_change_to_the_top_eV": -0.01, "rev-vdW-DF2_prefactor_over_the_top_at_300_°C_per_s": "4.5e+12", "log10_rate_constant_per_s": {"rev-vdW-DF2": [9.2, 9.8, 10.2], "r²SCAN+rVV10": [9.7, 10.2, 10.6], "optB88-vdW": [8.7, 9.4, 9.9], "RPBE": [10.2, 10.6, 10.9], "range": [1.5, 1.2, 1.0], "range_without_RPBE": [1.0, 0.8, 0.7]}}, "backward": {"rev-vdW-DF2_zero_point_change_to_the_top_eV": -0.01, "rev-vdW-DF2_prefactor_over_the_top_at_300_°C_per_s": "5.6e+12", "log10_rate_constant_per_s": {"rev-vdW-DF2": [3.3, 4.9, 6.1], "r²SCAN+rVV10": [2.6, 4.4, 5.6], "optB88-vdW": [3.9, 5.5, 6.5], "RPBE": [4.4, 5.8, 6.9], "range": [1.8, 1.4, 1.3], "range_without_RPBE": [1.3, 1.1, 0.9]}}}, "in_rev-vdW-DF2": {"apart": {"SiClI*": "Si to 1 Mo and 1 Si; I to 1 Si", "I*": "I to 1 Mo and 1 Si", "SiCl*": "Si to 2 Mo and 3 Si"}, "along_the_path": {"before": {"eV_against_the_top_on_the_structures_mesh": -0.35, "parting_Si2–I3_Å": 2.69, "bonded": "Si to 1 Mo and 1 Si; I to 1 Si"}, "top": {"eV_against_the_top_on_the_structures_mesh": 0.0, "parting_Si2–I3_Å": 3.98, "bonded": "Si to 1 Mo and 3 Si; I to 1 Si"}, "after": {"eV_against_the_top_on_the_structures_mesh": -0.08, "parting_Si2–I3_Å": 4.44, "bonded": "Si to 1 Mo and 3 Si; I to 1 Si"}}, "at_the_top": {"bonds_to_the_slab_Å": {"Si2–Si(s)": [2.37, 2.55, 2.8], "Si2–Mo(s)": [2.46], "I3–Si(s)": [2.57]}, "own_bonds_Å": {"Cl1–Si2": 2.06}, "bader_charge_e": -0.39, "bader_charges_e": {"Cl1": -0.72, "Si2": 0.74, "I3": -0.41}, "work_function_eV": {"clean": 5.07, "with_it": 5.1}, "d_band_centre_of_the_bonded_atoms_when_clean_eV": -0.1, "largest_move_of_a_slab_atom_Å": 0.74, "wavenumbers_cm-1": "30 34 50 73 82 119 181 261 545", "structure_Å": "Cl1 0.00 0.00 2.87; Si2 -0.27 -0.49 0.89; I3 0.77 -4.17 1.97; Mo(s) 1.01 -0.60 -1.22; Si(s) -0.95 1.03 -1.04; Si(s) -2.90 -0.16 -0.02; Si(s) -1.72 -2.22 0.20; Si(s) 0.20 -4.75 -0.47"}}, "doubts": ["Some of these results are doubtful; see the notes after them."], "notes_on_the_results": {"doubts": ["SiClI* moves an atom of the slab by 0.87 Å, so it doesn't simply lie on the face as that was cut.", "I* moves an atom of the slab by 0.85 Å, so it doesn't simply lie on the face as that was cut.", "On a rigid slab the saddle has no imaginary mode, so its lowest one is left out of the rates."]}, "run_times": ["a search for a fragment's poses with the learned potential PET-MAD (63 atoms): 337 s on 16 vCPUs (AMD EPYC).", "a search for a step's saddles with the learned potential PET-MAD (63 atoms): 367 s on 16 vCPUs (Intel Xeon).", "rev-vdW-DF2 search for a saddle and its ends in our DFT code, with the learned potential PET-MAD choosing the steps, 2 runs (63 atoms): 188 to 1,030 s each on 16 vCPUs (AMD EPYC, Intel Xeon).", "rev-vdW-DF2 relaxation of a slab in our DFT code (60 atoms): 35 s on 16 vCPUs (Intel Xeon).", "rev-vdW-DF2 single point on a slab in our DFT code, with a search for lower electronic states, 3 runs (60 to 63 atoms): 17 to 273 s each on 16 vCPUs (AMD EPYC, Intel Xeon).", "r²SCAN+rVV10 single point on a slab in our DFT code, with a search for lower electronic states, 2 runs (60 to 63 atoms): 61 to 136 s each on 16 vCPUs (AMD EPYC, Intel Xeon).", "optB88-vdW single point on a slab in our DFT code, with a search for lower electronic states, 2 runs (60 to 63 atoms): 37 to 101 s each on 16 vCPUs (AMD EPYC, Intel Xeon).", "RPBE single point on a slab in our DFT code, with a search for lower electronic states, 2 runs (60 to 63 atoms): 34 to 35 s each on 16 vCPUs (AMD EPYC, Intel Xeon).", "searches for saddles and their ends with a learned potential, and not DFT (63 atoms): 28 s on one shared H100.", "rev-vdW-DF2 force constants of an adsorbate by finite differences in our DFT code (63 atoms): 430 s on 16 vCPUs (Intel Xeon)."]}